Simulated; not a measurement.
{"formula": "Ca3Ni4Ga2", "space_group": "C2/m", "property": "orbital make-up of the electronic states", "method": {"name": "r²SCAN, with Löwdin's projections of the states", "program": "our DFT code", "known_error": "In our tests on 61 crystals, our DFT code and VASP agreed within 0.05 eV on a centre and 1 point on a share nine times in ten, but another choice of orbitals often changes a share by 10 to 60% of itself, and typically moves a centre by 0.1 eV, or by 0.3 for an early metal's d and 0.7 for a metal's p."}, "notes": ["Our DFT code projects the states on free atoms' orbitals, made orthogonal by Löwdin's method, and our own script averages over energy, so counts and shares are approximate.", "A shell's centre is the mean energy of the middle 80% of its filled states, over all its element's atoms, and its marks are the means around their 10% and 90% points. Its count includes its share of the bonds, so a formally empty shell has one too.", "Energies are from the Fermi level, and states are counted down to −12 eV, or −17 for Ga 4s and Ga 4p. A shell may have gaps between its marks, so its centre is a mean and needn't be a level. Weight in a distant band can pull a mark far out, and the centre too.", "Densities of states are of both spins, and are converged to about 5%, except beside narrow peaks and in dips. Those at the Fermi level are averaged over about 0.1 eV, so beside a steep edge they take in its tail.", "The rest of the states lies in shells that aren't named, such as most elements' outer s, or in no orbital, as between the atoms. Most metals' empty p shells aren't projected on, so their neighbours' counts and shares take in part of that weight.", "The empty d shell of Ca is projected on for the shares, and not for the counts.", "The d shell of Ca is wide enough to take in part of the neighbours' states, so its weight at the Fermi level can be too high."], "values": {"filled_shells": {"Ni 3d": {"electrons_per_atom": 9.0, "centre_eV": -1.68, "lower_mark_eV": -2.8, "upper_mark_eV": -0.8}, "Ga 4s": {"electrons_per_atom": 1.5, "centre_eV": -6.8, "lower_mark_eV": -8.3, "upper_mark_eV": -2.5}, "Ga 4p": {"electrons_per_atom": 2.9, "centre_eV": -2.72, "lower_mark_eV": -4.5, "upper_mark_eV": -0.4}}, "states_at_the_fermi_level_per_eV_per_atom": 0.54, "mean_states_per_eV_per_atom_in_ranges_from_the_fermi_level": {"−1.5 to 0 eV": 1.41, "−0.3 to 0 eV": 0.6, "0 to 0.3 eV": 0.51, "0 to 1.5 eV": 0.54}, "shares_at_the_fermi_level_percent": {"Ni 3d": 41, "Ga 4p": 27, "Ca 3d": 16, "Ga 4s": 2, "the rest": 14}, "states_at_the_fermi_level_per_eV_per_atom_of_its_element": {"Ca 3d": 0.25, "Ni 3d": 0.5, "Ga 4s": 0.052, "Ga 4p": 0.66}}, "structure": {"cell": {"a": 10.247, "b": 4.075, "c": 8.15, "beta": 102.48}, "sites": [["Ca", "2a", 0, 0, 0], ["Ca", "4i", 0.3779, 0, 0.6191], ["Ni", "4i", 0.0903, 0, 0.6389], ["Ni", "4i", 0.2556, 0, 0.9167], ["Ga", "4i", 0.3188, 0, 0.2219]], "relaxed_in": "r²SCAN", "starting_structure": "a calculated one from the Open Quantum Materials Database"}, "ground_state": {"method": "r²SCAN", "program": "our DFT code", "energy_above_hull_meV_per_atom": 0, "magnetic_order": "none"}, "notes_on_the_results": {"notes": ["Within 1.5 eV of the Fermi level the density of states, per eV and atom and averaged over about 0.1 eV, is highest (3.48) at −1.40 eV. It stays above half of that from −1.73 to −1.18 eV, which reaches beyond those 1.5 eV. Within 1.5 eV of the Fermi level it is lowest (0.46) at +0.95 eV."]}, "run_times": {"this_property": ["Our DFT code, r²SCAN single point with density of states, 2 runs (9 atoms, 500 k-points, 2,601-point k-mesh for the density of states): 54 to 55 s each on 16 vCPUs (AMD EPYC).", "Of these, the runs added for the analysis of the shells (methods run: r²SCAN) used 14 vCPU-minutes.", "Of these, the runs added for the analysis of the Fermi level (methods run: r²SCAN) used 15 vCPU-minutes.", "A calculation may also rest on runs that weren't added for it."]}}